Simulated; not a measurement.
{"molecule": "TaO2F", "what": "The cross section and rate for the ionisation of fluorodioxotantalum by electrons, with its polarisability, in the gas", "formula": "FO2Ta", "about": "Each species is calculated as one molecule in vacuum, in its lowest form found. Molecules are chosen to fill series, and some have never been made.", "series": ["The ions of MO2F, in the gas", "The ions of TaO2X, in the gas", "The ions of TaOₙF, in the gas"], "method": {"structure": "The lowest form found of the neutral, a singlet, from starts that the learned potential OrbMol-v2 proposed. It was relaxed in ωB97X-D3(BJ), in PySCF.", "cross_section": "The binary-encounter-Bethe (BEB) model of Kim and Rudd (Phys. Rev. A 50, 3954), a formula with no fitted constant, on the binding and kinetic energies of Hartree–Fock orbitals from PySCF 2.15.1. Those are in def2-TZVP. The level with the largest share (99%) of the orbital that ωB97X-D3(BJ)'s ion lacks is moved to ωB97M-V's vertical ionisation energy, as is any that lies above that, and the others keep Hartree–Fock's energies, which are often too deep. The rates depend strongly on those levels, so they're rougher than the peak. It's the total over all the ions that a collision gives, but leaves out excitation followed by autoionisation. Orbitals of like energies are listed together. Atoms beyond Ne have that basis uncontracted, and SBKJC core potentials, after Huo and Kim (Chem. Phys. Lett. 319, 576). Ionisation from those cores is left out.", "on_G₀W₀'s_levels": "The same sum, on ωB97X-D3(BJ)'s orbitals in that basis, with their binding energies from PySCF's G₀W₀ (density-fitted, by analytic continuation), and with no level moved. Each estimates a band of the photoelectron spectrum, without spin–orbit coupling, though beyond about 20 eV a real band often breaks up into satellites. Levels that DFT puts deeper than 40 eV only keep DFT's energies, and are marked so. A level's make-up is Löwdin's, in the free atoms' orbitals.", "dipole_and_polarisability": "ωB97M-V without its VV10 term, in PySCF, with all electrons in x2c-TZVPPall and diffuse functions. The polarisability is the electronic part alone, from the dipole in small static fields."}, "checks_against_measurements": ["On 1 measured peak cross section of a transition metal's compound, BEB on Hartree–Fock's levels is off by 0.30 Å² (2.0%), but that is too few to judge. BEB on G₀W₀'s levels is off by 9.7%.", "The rates, and the cross sections away from the peak, aren't checked.", "On 23 measured first photoelectron bands of transition metals' compounds (mostly closed shells), G₀W₀ is off by a mean of 0.25 eV (2.6%) and at most 0.7 eV, which passes the limit of 5% that was set beforehand. Their deeper levels aren't checked.", "On 16 measured polarisabilities (of hydrides, halides, three metallocenes and OsO4), ωB97M-V is off by a mean of 0.31 Å³ (3.6%), which passes the limit of 6% that was set beforehand, as do its trends. It had no case like this one, so this counts as unchecked."], "doubts": ["Some of these results are doubtful; see the notes after them."], "vertical_ionisation_energy_eV": {"ωB97M-V": 10.88, "PBE0-D3(BJ)": 10.7, "r²SCAN-D4": 10.6, "B2GP-PLYP-D3(BJ)": 11.16, "CCSD(T)": 10.91}, "Hartree–Fock_orbitals_[binding_eV,kinetic_eV,electrons]": [[12.3, 61.1, 2, "moved to the ionisation energy"], [13.1, 52.6, 2], [13.5, 62.2, 2], [13.7, 52.8, 2], [14.7, 63.1, 2], [15.3, 54.5, 2], [18.0, 78.0, 4], [18.8, 80.5, 2], [32.9, 81.1, 4], [42.2, 105.5, 2], [52.5, 46.5, 6], [90.8, 35.8, 2], [559.2, 794.6, 4], [715.5, 1013.4, 2]], "BEB_cross_section_Å²": {"12 eV": 0.0788, "15 eV": 0.527, "20 eV": 1.94, "30 eV": 4.27, "50 eV": 6.49, "70 eV": 7.35, "100 eV": 7.63, "200 eV": 6.7, "500 eV": 4.27, "1000 eV": 2.68}, "its_peak": {"eV": 98, "Å²": 7.63}, "BEB_rate_coefficient_for_Maxwellian_electrons_m³_per_s": {"kT = 2 eV": {"value": 7.9e-17, "with_the_methods'_highest_and_lowest_ionisation_energies": [7.2e-17, 8.7e-17]}, "kT = 3 eV": {"value": 8.4e-16, "with_the_methods'_highest_and_lowest_ionisation_energies": [8e-16, 8.9e-16]}, "kT = 5 eV": {"value": 6.8e-15, "with_the_methods'_highest_and_lowest_ionisation_energies": [6.6e-15, 7e-15]}, "kT = 10 eV": {"value": 4.2e-14, "with_the_methods'_highest_and_lowest_ionisation_energies": [4.1e-14, 4.2e-14]}}, "on_G₀W₀'s_levels": {"G₀W₀_levels_[binding_eV,kinetic_eV,electrons,make-up]": [[10.9, 64.1, 2, "98% O 2p"], [11.9, 63.9, 2, "80% O 2p"], [12.1, 57.3, 2, "79% O 2p"], [12.5, 62.0, 2, "67% O 2p"], [13.0, 59.0, 2, "68% O 2p, 24% Ta 5d"], [13.5, 53.9, 2, "69% O 2p, 24% Ta 5d"], [15.6, 76.3, 4, "84% F 2p"], [16.3, 80.3, 2, "83% F 2p"], [27.7, 82.6, 4, "82% O 2s"], [36.6, 107.3, 2, "90% F 2s"], [47.0, 46.1, 6, "94% Ta 5p", "DFT's"], [81.0, 36.3, 2, "97% Ta 5s", "DFT's"], [522.7, 793.9, 4, "100% O 1s", "DFT's"], [673.7, 1012.9, 2, "100% F 1s", "DFT's"]], "BEB_cross_section_Å²": {"12 eV": 0.0787, "15 eV": 0.924, "20 eV": 2.76, "30 eV": 5.37, "50 eV": 7.83, "70 eV": 8.73, "100 eV": 8.95, "200 eV": 7.74, "500 eV": 4.88, "1000 eV": 3.05}, "its_peak": {"eV": 94, "Å²": 8.96}, "BEB_rate_coefficient_for_Maxwellian_electrons_m³_per_s": {"kT = 2 eV": 1.2e-16, "kT = 3 eV": 1.3e-15, "kT = 5 eV": 9.4e-15, "kT = 10 eV": 5.4e-14}, "agreement": "Its first level, at 10.89 eV, is within 1% of ωB97M-V's vertical ionisation energy without its spin–orbit shift. Its peak is 17% above that on Hartree–Fock's levels, and its rate at kT = 3 eV is 49% above theirs."}, "in_ωB97M-V": {"dipole_moment_D": 5.62, "mean_polarisability_Å³": 5.99}, "atoms_in_ωB97X-D3(BJ)_Å": "Ta 0.000 0.000 0.000; O 0.522 -1.590 -0.427; O -1.267 0.454 -1.082; F 1.434 1.250 -0.021", "notes_on_the_results": {"doubts": ["In the reference determinant of B2GP-PLYP-D3(BJ), TaO2F⁺ at the neutral's structure is a mixture of spins (⟨S²⟩ is 0.91, against 0.75 for a pure doublet), which makes B2GP-PLYP-D3(BJ) less sure."]}, "run_times": ["ωB97X-D3(BJ) relaxations of a neutral species, with its vibrations, and its single points in four functionals and with spin–orbit coupling, and its ions at that structure, its Hartree–Fock orbitals and its dipole in small fields, in PySCF (4 atoms): 400 s on 4 vCPUs (AMD EPYC).", "ωB97X-D3(BJ) single points of a neutral and its cation, with the neutral's Hartree–Fock orbitals and G0W0 levels, in PySCF (4 atoms): 13 s on 4 vCPUs (AMD EPYC)."]}